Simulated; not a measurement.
{"material": "amorphous SiO₂/largely crystalline HfO₂ with an oxide layer of 75% In and 25% Ti", "family": "dipole layers between amorphous silica and largely crystalline hafnia", "design": {"dopant": "In", "codopant": "Ti", "share": 25}, "added_cations_1e14_per_cm2": {"In": 5.44, "Ti": 1.81}, "method": "Learned potentials made this structure. NEP89 quenched the two films, and PET-MAD relaxed them, and then, with every mass set to 25 u, melted the middle of the stack at 5000 K, held it at 3200 K for 4.5 ps, cooled it to 1400 K in 9 ps and then to 100 K, and relaxed it. r²SCAN at 500 eV (PAW, Γ point, dipole correction) then relaxed it for up to 12 steps, towards 0.12 eV/Å. Atoms tagged 0 stayed where the potentials put them, and those tagged 2 moved as one body. The undoped stacks' and crystalline oxides' values were calculated beforehand in the DFT code, with the same PAW files. A threshold shift is the vacuum step of a blank, which is the same stack with a layer of HfO₂, less this stack's.", "check_against_measurements": "This method missed its check: for six elements, differences between mean shifts were 0.32 V off, where 0.25 was allowed and predicting no change gives 0.44. That supports a large change's direction, and not its size. The other quantities are unchecked. No measured shift was compared for In. Measured with Ti alone, in other stacks: about +0.25 V for 1 nm of its oxide (Maeng et al., Applied Physics Letters 96, 082905, 2010).", "limits": "There is no silicon channel, gate metal or fixed charge, and the layer was put at the interface by hand. The potentials have no explicit long-range electrostatics. PET-MAD's energies favour large dipoles more than r²SCAN's do, so it probably exaggerates differences between layers. The slab's free faces can set its gap. The melt's height is fixed by an assumed volume for each oxide, which the added thickness mostly repeats.", "note": "This is one small glass. Its step scatters from glass to glass by 0.6 to 1.2 V, depending on the layer, so only the mean of many is a prediction. A state's shares are as the DFT code divides it among the atoms, and another division would give other shares.", "zero_of_the_shifts": "The blank only adds HfO₂ to HfO₂, which should shift nothing, yet its vacuum step lies 0.26 ± 0.05 V from that of the stack with no layer, for an unknown cause. So the zero of these shifts is unsure by about that much, and those from the blank were mostly more negative than the measured ones. This layer's mean shift is negative from the blank and positive from the stack with no layer, so the calculation doesn't show which way it moves a threshold.", "threshold_shift_of_all_cells_V": {"mean": -0.043, "standard_error": 0.065, "cells": 127, "mean_from_the_stack_with_no_layer": 0.22}, "r2SCAN": {"vacuum_step_hafnia_less_silica_eV": -2.715, "slab_gap_eV": 1.915, "highest_filled_state_shares": {"O": 0.95, "Si": 0.03, "Hf": 0.0, "In": 0.02, "Ti": 0.0}, "lowest_empty_state_shares": {"O": 0.5, "Si": 0.0, "Hf": 0.09, "In": 0.4, "Ti": 0.01}, "threshold_shift_V": 1.214, "largest_force_left_eV_per_angstrom": 0.062, "dopants": {"In": {"effective_coordination_number": 4.31, "oxygen_bond_angstrom": 2.096, "share_of_its_oxygens_on_Si": 0.45, "share_of_its_oxygens_on_Hf": 0.59}, "Ti": {"effective_coordination_number": 4.22, "oxygen_bond_angstrom": 1.848, "share_of_its_oxygens_on_Si": 0.5, "share_of_its_oxygens_on_Hf": 0.6}}, "Si_O_Si_bridges": 40, "oxygens_on_one_Si": 16, "O_O_bonds": 0}, "structure_from_the_learned_potentials": {"cell_angstrom": [10.5, 10.5, 29.0], "elements": "O Si O O O O Si O O O Si O O O Si O O Si O Si O Si O O O Si O Si Si O Si Si O O O O Si O O O O O Si O O O O O Si Si Si Si O O O O O O O O Si O O Si Si Si O O Si O Si O O Hf O Hf Hf Hf Hf O Hf O Hf Hf O O Hf O Hf O Hf O Hf O O Hf O O O Hf O Hf O O O O O O O O O O Hf O O O O O O O O O O O Hf Hf Hf O Hf O O Hf O O O O Hf O Hf O Hf O O O O O In O O In O In O In O O O In O O O Ti Ti In O", "tags": "010100001001101001000101011101000010001111011110110101011011111010010011112211221221121212112222111112212221122121222111122212211112121112222121111111111111111111111", "positions_angstrom": [[2.121, 7.28, 5.281], [6.788, 9.003, 9.888], [10.264, 1.556, 8.016], [7.587, 1.626, 12.113], [2.691, 8.242, 7.77], [8.355, 8.876, 6.835], [4.831, 10.38, 6.165], [0.05, 10.174, 6.055], [8.575, 2.57, 14.077], [6.27, 8.581, 8.403], [0.687, 0.964, 6.792], [2.034, 6.013, 12.047], [1.241, 2.656, 10.146], [10.127, 7.461, 5.652], [0.878, 6.69, 11.146], [0.096, 8.623, 8.068], [5.405, 4.219, 6.431], [7.828, 3.149, 12.785], [1.073, 3.748, 7.621], [0.381, 2.865, 8.775], [3.674, 9.359, 5.586], [9.082, 4.665, 10.399], [3.021, 3.514, 5.758], [8.277, 8.374, 10.288], [0.8, 4.905, 5.297], [0.562, 4.23, 14.161], [5.962, 6.137, 14.366], [3.36, 8.854, 13.925], [0.868, 6.426, 5.865], [6.182, 2.67, 10.165], [1.425, 3.586, 6.045], [3.498, 0.993, 8.387], [4.831, 1.484, 5.69], [4.603, 10.494, 7.757], [6.952, 0.136, 9.963], [6.742, 6.724, 6.674], [9.913, 8.779, 6.606], [4.023, 2.496, 7.989], [3.355, 0.578, 9.971], [0.982, 3.722, 12.675], [8.771, 9.685, 12.48], [7.775, 5.51, 10.153], [6.857, 8.356, 6.917], [5.377, 3.554, 15.346], [5.17, 0.892, 11.846], [9.509, 3.618, 9.251], [6.458, 3.974, 12.995], [1.055, 6.288, 7.483], [3.556, 5.957, 12.52], [5.408, 4.603, 14.122], [1.317, 7.613, 8.373], [8.932, 8.241, 11.761], [0.813, 2.128, 5.642], [8.133, 7.151, 12.697], [2.126, 0.716, 7.535], [2.706, 1.838, 12.134], [0.117, 1.305, 12.18], [6.137, 9.443, 5.921], [8.843, 3.851, 11.798], [1.62, 7.388, 9.916], [3.608, 0.594, 11.606], [10.396, 5.57, 10.612], [4.821, 5.903, 11.503], [5.452, 5.758, 7.044], [6.429, 1.311, 10.92], [3.242, 7.932, 6.253], [4.287, 6.706, 6.437], [5.764, 8.6, 11.056], [4.372, 2.923, 6.446], [5.309, 5.519, 8.651], [1.247, 2.41, 11.768], [3.903, 4.717, 13.519], [6.588, 9.21, 17.436], [7.471, 5.68, 18.257], [2.578, 3.338, 21.698], [4.328, 4.752, 22.184], [1.698, 3.464, 16.6], [9.657, 3.666, 19.465], [4.328, 9.999, 22.197], [6.082, 5.864, 21.904], [5.691, 7.65, 16.112], [9.577, 3.334, 21.702], [0.828, 4.75, 22.184], [2.449, 8.7, 19.54], [2.478, 4.522, 18.101], [2.578, 0.612, 21.901], [9.626, 0.564, 19.451], [4.327, 8.626, 23.669], [9.283, 2.13, 16.089], [7.824, 3.377, 23.657], [6.406, 8.698, 19.452], [4.6, 9.0, 14.961], [9.579, 2.084, 23.286], [2.577, 8.586, 21.714], [4.324, 3.38, 23.655], [0.829, 9.998, 22.197], [7.918, 9.94, 20.037], [5.785, 6.99, 18.424], [5.831, 4.309, 18.014], [4.102, 5.74, 18.316], [9.486, 0.326, 14.861], [7.83, 4.75, 22.187], [0.828, 6.184, 23.715], [7.99, 3.579, 16.839], [4.328, 0.941, 23.714], [6.075, 3.34, 21.7], [6.076, 8.587, 21.714], [0.746, 9.835, 20.118], [4.096, 6.542, 16.506], [0.829, 0.94, 23.716], [0.831, 3.378, 23.655], [7.238, 8.549, 14.857], [2.578, 7.331, 23.293], [9.472, 5.488, 18.512], [7.834, 6.184, 23.718], [9.578, 0.607, 21.906], [6.08, 0.612, 21.904], [2.736, 9.544, 17.697], [7.648, 4.451, 20.028], [10.452, 3.161, 17.504], [8.354, 2.083, 19.455], [9.579, 5.862, 21.9], [9.576, 8.584, 21.712], [4.328, 6.185, 23.713], [5.861, 3.058, 19.658], [7.827, 9.998, 22.199], [6.078, 2.088, 23.284], [0.874, 4.579, 20.161], [2.375, 3.087, 19.638], [3.293, 6.984, 19.53], [9.769, 5.173, 14.237], [2.579, 2.088, 23.283], [4.076, 1.962, 19.894], [2.577, 5.864, 21.899], [7.898, 7.298, 19.552], [0.906, 7.784, 18.477], [8.167, 9.74, 16.145], [7.828, 0.939, 23.719], [9.58, 7.33, 23.293], [0.828, 8.625, 23.669], [6.08, 7.333, 23.295], [4.352, 4.456, 20.07], [7.823, 8.624, 23.671], [3.825, 7.425, 13.192], [3.259, 9.852, 12.612], [9.516, 0.393, 17.455], [9.919, 7.177, 19.734], [1.937, 8.75, 14.654], [0.437, 2.759, 15.024], [1.186, 8.598, 16.518], [4.466, 9.611, 19.83], [6.047, 7.415, 12.632], [2.654, 2.018, 17.559], [4.022, 0.598, 18.234], [0.605, 2.028, 19.73], [7.332, 1.211, 16.0], [1.735, 4.827, 15.118], [5.942, 4.649, 10.249], [10.499, 7.835, 11.882], [9.671, 8.291, 16.068], [5.78, 1.709, 18.039], [9.198, 0.782, 13.125], [6.421, 2.724, 16.616], [8.705, 6.826, 14.787], [7.446, 6.461, 16.44]]}, "structure_after_r2SCAN": {"cell_angstrom": [10.5, 10.5, 29.0], "elements": "O Si O O O O Si O O O Si O O O Si O O Si O Si O Si O O O Si O Si Si O Si Si O O O O Si O O O O O Si O O O O O Si Si Si Si O O O O O O O O Si O O Si Si Si O O Si O Si O O Hf O Hf Hf Hf Hf O Hf O Hf Hf O O Hf O Hf O Hf O Hf O O Hf O O O Hf O Hf O O O O O O O O O O Hf O O O O O O O O O O O Hf Hf Hf O Hf O O Hf O O O O Hf O Hf O Hf O O O O O In O O In O In O In O O O In O O O Ti Ti In O", "tags": "010100001001101001000101011101000010001111011110110101011011111010010011112211221221121212112222111112212221122121222111122212211112121112222121111111111111111111111", "positions_angstrom": [[2.121, 7.28, 5.281], [6.833, 9.022, 9.854], [10.264, 1.556, 8.016], [7.662, 1.641, 11.989], [2.691, 8.242, 7.77], [8.355, 8.876, 6.835], [4.831, 10.38, 6.165], [0.05, 10.174, 6.055], [8.556, 2.54, 14.019], [6.27, 8.581, 8.403], [0.687, 0.964, 6.792], [2.064, 6.086, 12.072], [1.299, 2.635, 10.104], [10.127, 7.461, 5.652], [0.912, 6.728, 11.143], [0.096, 8.623, 8.068], [5.405, 4.219, 6.431], [7.851, 3.137, 12.71], [1.073, 3.748, 7.621], [0.381, 2.865, 8.775], [3.674, 9.359, 5.586], [9.114, 4.704, 10.396], [3.021, 3.514, 5.758], [8.322, 8.374, 10.217], [0.8, 4.905, 5.297], [0.628, 4.177, 14.085], [6.013, 6.065, 14.295], [3.404, 8.855, 13.921], [0.868, 6.426, 5.865], [6.238, 2.686, 10.068], [1.425, 3.586, 6.045], [3.498, 0.993, 8.387], [4.831, 1.484, 5.69], [4.603, 10.494, 7.757], [7.01, 0.151, 9.879], [6.742, 6.724, 6.674], [9.913, 8.779, 6.606], [4.023, 2.496, 7.989], [3.378, 0.567, 9.971], [1.036, 3.713, 12.588], [8.727, 9.67, 12.412], [7.806, 5.539, 10.127], [6.857, 8.356, 6.917], [5.39, 3.484, 15.222], [5.24, 0.936, 11.787], [9.535, 3.621, 9.285], [6.453, 3.926, 12.881], [1.055, 6.288, 7.483], [3.605, 6.001, 12.474], [5.42, 4.558, 14.015], [1.317, 7.613, 8.373], [8.964, 8.237, 11.689], [0.813, 2.128, 5.642], [8.198, 7.108, 12.608], [2.126, 0.716, 7.535], [2.76, 1.826, 12.131], [0.165, 1.28, 12.112], [6.137, 9.443, 5.921], [8.882, 3.91, 11.807], [1.654, 7.408, 9.912], [3.68, 0.599, 11.589], [10.428, 5.607, 10.617], [4.866, 5.962, 11.457], [5.452, 5.758, 7.044], [6.481, 1.329, 10.822], [3.242, 7.932, 6.253], [4.287, 6.706, 6.437], [5.835, 8.67, 11.061], [4.372, 2.923, 6.446], [5.309, 5.519, 8.651], [1.307, 2.382, 11.712], [3.924, 4.711, 13.418], [6.62, 9.089, 17.332], [7.507, 5.512, 18.11], [2.611, 3.099, 21.561], [4.362, 4.513, 22.047], [1.759, 3.27, 16.462], [9.694, 3.488, 19.323], [4.361, 9.761, 22.06], [6.116, 5.625, 21.767], [5.691, 7.526, 16.027], [9.61, 3.096, 21.565], [0.861, 4.511, 22.047], [2.481, 8.495, 19.396], [2.536, 4.303, 17.971], [2.611, 0.373, 21.764], [9.654, 0.374, 19.314], [4.36, 8.387, 23.532], [9.315, 2.033, 15.982], [7.857, 3.138, 23.52], [6.435, 8.518, 19.317], [4.56, 8.988, 15.057], [9.612, 1.845, 23.149], [2.61, 8.347, 21.577], [4.358, 3.141, 23.518], [0.862, 9.759, 22.06], [7.956, 9.739, 19.911], [5.798, 6.829, 18.287], [5.852, 4.157, 17.879], [4.126, 5.549, 18.166], [9.496, 0.277, 14.751], [7.863, 4.511, 22.05], [0.861, 5.945, 23.578], [8.02, 3.47, 16.778], [4.362, 0.702, 23.577], [6.108, 3.101, 21.563], [6.109, 8.349, 21.577], [0.75, 9.583, 19.985], [4.126, 6.363, 16.368], [0.862, 0.701, 23.579], [0.864, 3.14, 23.518], [7.176, 8.464, 14.718], [2.612, 7.092, 23.156], [9.502, 5.338, 18.425], [7.867, 5.945, 23.581], [9.611, 0.368, 21.769], [6.113, 0.374, 21.767], [2.761, 9.378, 17.582], [7.666, 4.253, 19.888], [10.512, 3.004, 17.392], [8.399, 1.892, 19.318], [9.613, 5.623, 21.763], [9.61, 8.345, 21.576], [4.361, 5.946, 23.576], [5.893, 2.885, 19.515], [7.86, 9.759, 22.062], [6.112, 1.849, 23.148], [0.925, 4.346, 20.021], [2.41, 2.856, 19.494], [3.286, 6.772, 19.384], [9.858, 5.134, 14.205], [2.612, 1.85, 23.146], [4.123, 1.75, 19.746], [2.61, 5.626, 21.762], [7.914, 7.122, 19.419], [0.935, 7.61, 18.294], [8.153, 9.656, 15.984], [7.862, 0.7, 23.582], [9.613, 7.092, 23.156], [0.862, 8.387, 23.532], [6.113, 7.094, 23.158], [4.391, 4.258, 19.938], [7.857, 8.385, 23.534], [3.919, 7.439, 13.202], [3.377, 9.873, 12.63], [9.521, 0.245, 17.323], [9.937, 7.077, 19.581], [1.931, 8.726, 14.545], [0.441, 2.682, 14.896], [1.167, 8.521, 16.387], [4.484, 9.406, 19.701], [6.115, 7.442, 12.595], [2.692, 1.805, 17.411], [4.091, 0.399, 18.06], [0.637, 1.805, 19.591], [7.345, 1.124, 15.867], [1.827, 4.696, 15.05], [5.98, 4.658, 10.227], [10.538, 7.888, 11.859], [9.662, 8.234, 15.91], [5.803, 1.58, 17.874], [9.217, 0.762, 13.014], [6.442, 2.629, 16.472], [8.725, 6.751, 14.672], [7.508, 6.38, 16.342]]}, "run_times": ["melt and quench of 2 cells with the learned potential PET-MAD, 64 runs (165 atoms): 2,012 to 5,506 s each on 4 vCPUs (AMD EPYC, Intel Xeon).", "r²SCAN relaxation, 127 runs (165 atoms): 102 to 1,129 s each on 16 vCPUs (AMD EPYC, Intel Xeon).", "HSE06 single point, 4 runs (165 atoms): 474 to 1,427 s each on 16 vCPUs (AMD EPYC, Intel Xeon)."]}